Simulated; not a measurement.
{"material": "amorphous Si₂Y₂O₇ on GaN", "family": "amorphous insulators on GaN and silicon carbide", "design": {"channel": "GaN", "host": "Si", "guest": "Y", "share": 0.5, "nitrogen": 0}, "what": "one cell of amorphous Si₂Y₂O₇", "formula": "Y20O70Si20", "method": "Quenched from the melt with the learned potential PET-MAD, which also gave the vibrations, and relaxed with its cell in r²SCAN (our DFT code). The gap with vibrations is from one snapshot, so its difference from the gap at rest is noisy. A gap is at Γ. It passes over one filled level for every 20 anions, and up to as many empty ones that are spread over fewer than ten atoms. The optical permittivity is from r²SCAN in VASP.", "check_against_measurements": {"summary": "Barriers for holes were compared with 18 photoemission values from three groups, mostly of simple oxides on GaN. A change of insulator within one group's values was 0.63 eV off, against 1.03 eV for predicting no change, but among the metal oxides alone it was hardly better than predicting no change. Barriers for electrons failed the same check (1.6 eV off, no better than no change), and oxynitrides, the interface's own dipole and the other properties are unchecked.", "properties": {"barrier for holes": {"bar": "missed, with an error in a change of 0.63 eV, where 0.5 was allowed and predicting no change gives 1.03", "least_change_taken_as_resolved": "0.65 eV"}}, "failed": {"barrier for electrons": "an error in a change of 1.63 eV, against a bar of 0.50 and 1.60 for predicting no change"}}, "known_limit": "Against 12 measured cases on GaN and SiC, ten of this method's conduction edges were within about 0.8 eV, as often high as low. MgO's was about 3 eV too low, and that of an oxide of Al and Ti 1.5 eV too high. So a change in the barrier for electrons between insulators was no better than predicting none.", "caveats": ["By our own rule, a cell is partly crystallised if its cations' strongest Bragg peak is over half a perfect crystal's. Glassy ones have 0.15 to 0.4 of it, and some lie between.", "The hybrid's gaps of these glasses can miss those of real films by about 2 eV either way. Silica's is 9.9 eV against a measured 8.9 (Afanas'ev and Stesmans, 2000), and MgO's barriers on GaN are 2.3 eV for holes and 0.1 for electrons, against a measured 1.2 and 2.8 (Supardan and colleagues, 2019)."], "quench_ps": 14.1, "partly_crystallised": false, "density_g_cm3": 3.672, "optical_permittivity_zz": 2.874, "gap_ev": {"r2scan": 4.735, "hse06": 5.79, "dielectric_dependent_pbe0": 7.453, "dielectric_dependent_pbe0_with_vibrations": 7.194}, "cations": {"Si": {"anions_around": 4.0, "median_bond_angstrom": 1.624}, "Y": {"anions_around": 6.6, "median_bond_angstrom": 2.335}}, "largest_force_left_ev_angstrom": 0.038, "structure_from_learned_potential": {"lattice_angstrom": [[11.616, 0.0, 0.0], [0.0, 11.616, 0.0], [0.0, 0.0, 11.616]], "sites_fractional": [["O", 0.9565, 0.1631, 0.1733], ["Y", 0.3947, 0.4405, 0.4013], ["O", 0.4676, 0.993, 0.0014], ["O", 0.7932, 0.4509, 0.7646], ["O", 0.4654, 0.048, 0.2306], ["Y", 0.922, 0.8612, 0.8494], ["Y", 0.6291, 0.3895, 0.8339], ["Y", 0.7457, 0.6314, 0.7495], ["Y", 0.6926, 0.9387, 0.6565], ["O", 0.3715, 0.446, 0.2122], ["Si", 0.3251, 0.3507, 0.9333], ["O", 0.7107, 0.3583, 0.0044], ["O", 0.2674, 0.779, 0.9853], ["O", 0.1016, 0.3883, 0.5912], ["O", 0.2517, 0.9493, 0.3266], ["O", 0.5868, 0.5077, 0.1327], ["Si", 0.8932, 0.1277, 0.7886], ["O", 0.8313, 0.885, 0.0205], ["O", 0.7784, 0.5975, 0.3751], ["O", 0.7631, 0.188, 0.8206], ["Si", 0.4878, 0.7585, 0.5165], ["Si", 0.4081, 0.979, 0.1233], ["Si", 0.0492, 0.236, 0.2508], ["O", 0.7974, 0.5651, 0.0744], ["O", 0.0981, 0.721, 0.5762], ["O", 0.5492, 0.2466, 0.445], ["O", 0.0481, 0.923, 0.0943], ["Si", 0.3902, 0.3157, 0.6846], ["O", 0.2918, 0.2159, 0.9437], ["O", 0.5408, 0.2122, 0.8739], ["Y", 0.7137, 0.335, 0.3829], ["Si", 0.8979, 0.5411, 0.4226], ["O", 0.2193, 0.4342, 0.9706], ["O", 0.9612, 0.2093, 0.7011], ["O", 0.2812, 0.612, 0.7814], ["Y", 0.4479, 0.6932, 0.7614], ["O", 0.7263, 0.8151, 0.8172], ["Si", 0.6027, 0.2285, 0.5761], ["O", 0.7337, 0.2748, 0.5701], ["O", 0.9274, 0.6759, 0.9192], ["Si", 0.1073, 0.8381, 0.4953], ["O", 0.1345, 0.7705, 0.3713], ["O", 0.2291, 0.556, 0.4191], ["O", 0.2245, 0.8995, 0.5425], ["Y", 0.1875, 0.2437, 0.5311], ["Si", 0.3164, 0.9503, 0.4506], ["Si", 0.6498, 0.1284, 0.8823], ["Si", 0.9189, 0.8694, 0.1277], ["O", 0.8993, 0.7535, 0.6913], ["O", 0.072, 0.1667, 0.3726], ["O", 0.3498, 0.8679, 0.7873], ["Y", 0.9067, 0.3746, 0.6365], ["O", 0.4357, 0.8747, 0.4501], ["Si", 0.2344, 0.864, 0.8633], ["Y", 0.883, 0.0282, 0.3869], ["O", 0.5856, 0.4816, 0.4048], ["O", 0.7612, 0.3776, 0.2086], ["O", 0.3722, 0.3826, 0.8042], ["O", 0.681, 0.5966, 0.5811], ["O", 0.0008, 0.9198, 0.4859], ["O", 0.3926, 0.6131, 0.0725], ["O", 0.4023, 0.834, 0.1483], ["O", 0.7276, 0.9665, 0.4684], ["Y", 0.1905, 0.8374, 0.1883], ["Si", 0.3993, 0.7456, 0.0355], ["O", 0.1665, 0.227, 0.1655], ["O", 0.3263, 0.1933, 0.6839], ["O", 0.3526, 0.0827, 0.4621], ["O", 0.8714, 0.9239, 0.243], ["O", 0.4403, 0.3949, 0.0057], ["Y", 0.1309, 0.6107, 0.8938], ["O", 0.9192, 0.5792, 0.5573], ["Si", 0.9217, 0.6248, 0.049], ["Y", 0.6457, 0.891, 0.963], ["O", 0.282, 0.2965, 0.3796], ["O", 0.1838, 0.637, 0.2118], ["Y", 0.1191, 0.1014, 0.0182], ["O", 0.5729, 0.7075, 0.4165], ["O", 0.0302, 0.3711, 0.2552], ["O", 0.502, 0.7631, 0.9481], ["O", 0.5314, 0.3119, 0.6661], ["Y", 0.5791, 0.0545, 0.3979], ["O", 0.2719, 0.0145, 0.1205], ["O", 0.5805, 0.5674, 0.8135], ["Si", 0.4511, 0.49, 0.1076], ["O", 0.6039, 0.0114, 0.8175], ["Y", 0.3915, 0.0759, 0.8394], ["O", 0.0499, 0.5727, 0.7295], ["O", 0.5855, 0.0931, 0.5975], ["O", 0.5543, 0.8054, 0.6304], ["O", 0.9648, 0.0962, 0.9056], ["O", 0.3403, 0.397, 0.5831], ["Y", 0.1648, 0.4463, 0.1553], ["Si", 0.7154, 0.456, 0.1035], ["Y", 0.2934, 0.1379, 0.2835], ["Si", 0.9891, 0.6638, 0.644], ["O", 0.8581, 0.0035, 0.7325], ["Si", 0.655, 0.597, 0.4475], ["O", 0.2157, 0.9986, 0.893], ["O", 0.6901, 0.0849, 0.0092], ["O", 0.3968, 0.6642, 0.5649], ["O", 0.9445, 0.7304, 0.1411], ["O", 0.0082, 0.5859, 0.3525], ["Y", 0.7804, 0.2008, 0.1273], ["Si", 0.1401, 0.6305, 0.3437], ["O", 0.8787, 0.4055, 0.4422], ["O", 0.1133, 0.8036, 0.8331], ["Y", 0.2173, 0.5448, 0.6172], ["O", 0.7306, 0.1531, 0.3068], ["O", 0.0317, 0.5392, 0.0528]]}, "structure_after_r2scan": {"lattice_angstrom": [[11.285, -0.104, -0.203], [-0.104, 11.493, 0.188], [-0.203, 0.188, 12.071]], "sites_fractional": [["O", 0.9309, 0.1646, 0.2002], ["Y", 0.3977, 0.4272, 0.3999], ["O", 0.4734, 0.9877, 0.0069], ["O", 0.7922, 0.4641, 0.7553], ["O", 0.4765, 0.0425, 0.2295], ["Y", 0.9211, 0.8545, 0.8475], ["Y", 0.6384, 0.3948, 0.837], ["Y", 0.7268, 0.6385, 0.7135], ["Y", 0.6968, 0.9481, 0.6587], ["O", 0.3818, 0.4225, 0.206], ["Si", 0.3229, 0.35, 0.9274], ["O", 0.7196, 0.3666, 0.0074], ["O", 0.2627, 0.7735, 0.9839], ["O", 0.1005, 0.3895, 0.5825], ["O", 0.257, 0.95, 0.325], ["O", 0.5907, 0.5164, 0.1199], ["Si", 0.8968, 0.1386, 0.7955], ["O", 0.8366, 0.8787, 0.0132], ["O", 0.7755, 0.6174, 0.3722], ["O", 0.7621, 0.1966, 0.819], ["Si", 0.4891, 0.754, 0.5237], ["Si", 0.416, 0.9742, 0.1251], ["Si", 0.0415, 0.2351, 0.2585], ["O", 0.8106, 0.5701, 0.0891], ["O", 0.1025, 0.7212, 0.5776], ["O", 0.5406, 0.2619, 0.4542], ["O", 0.048, 0.9413, 0.1093], ["Si", 0.3903, 0.3095, 0.6864], ["O", 0.2923, 0.2126, 0.9448], ["O", 0.5407, 0.2149, 0.8794], ["Y", 0.7127, 0.3356, 0.3823], ["Si", 0.8941, 0.5545, 0.4241], ["O", 0.2136, 0.4269, 0.966], ["O", 0.9638, 0.2236, 0.7109], ["O", 0.2806, 0.6069, 0.7837], ["Y", 0.4434, 0.6986, 0.7687], ["O", 0.7238, 0.8142, 0.8127], ["Si", 0.6025, 0.2354, 0.5792], ["O", 0.7376, 0.2794, 0.5687], ["O", 0.9369, 0.6771, 0.928], ["Si", 0.1094, 0.833, 0.4886], ["O", 0.1532, 0.7648, 0.3778], ["O", 0.24, 0.5486, 0.4269], ["O", 0.2209, 0.9111, 0.5365], ["Y", 0.183, 0.2444, 0.5232], ["Si", 0.3186, 0.9537, 0.4488], ["Si", 0.6517, 0.13, 0.8817], ["Si", 0.9178, 0.8759, 0.126], ["O", 0.8994, 0.7555, 0.6908], ["O", 0.0599, 0.1669, 0.3803], ["O", 0.3517, 0.873, 0.7969], ["Y", 0.9056, 0.3847, 0.6348], ["O", 0.4405, 0.8789, 0.4661], ["Si", 0.2325, 0.8613, 0.8668], ["Y", 0.8781, 0.0239, 0.3712], ["O", 0.584, 0.4846, 0.3689], ["O", 0.7523, 0.3753, 0.2107], ["O", 0.363, 0.3767, 0.7986], ["O", 0.6656, 0.5639, 0.559], ["O", 0.994, 0.9037, 0.4641], ["O", 0.3792, 0.6041, 0.0797], ["O", 0.4018, 0.8262, 0.1479], ["O", 0.7292, 0.9702, 0.4754], ["Y", 0.1884, 0.8344, 0.1932], ["Si", 0.3954, 0.7384, 0.04], ["O", 0.1538, 0.2149, 0.1721], ["O", 0.3267, 0.1837, 0.6863], ["O", 0.3627, 0.0867, 0.4521], ["O", 0.8504, 0.921, 0.2293], ["O", 0.4411, 0.3988, 0.998], ["Y", 0.127, 0.6003, 0.8887], ["O", 0.9101, 0.5931, 0.554], ["Si", 0.9354, 0.631, 0.0558], ["Y", 0.6473, 0.8857, 0.9564], ["O", 0.2736, 0.2923, 0.372], ["O", 0.1914, 0.6308, 0.2243], ["Y", 0.1272, 0.1049, 0.016], ["O", 0.5555, 0.7038, 0.4175], ["O", 0.0366, 0.3736, 0.255], ["O", 0.5011, 0.7518, 0.9572], ["O", 0.536, 0.3098, 0.6735], ["Y", 0.575, 0.0561, 0.4075], ["O", 0.278, 0.0131, 0.1217], ["O", 0.5778, 0.5691, 0.8034], ["Si", 0.4523, 0.4833, 0.1042], ["O", 0.6001, 0.0147, 0.8171], ["Y", 0.39, 0.0745, 0.8445], ["O", 0.0456, 0.5662, 0.7238], ["O", 0.5858, 0.097, 0.5971], ["O", 0.5781, 0.7866, 0.6287], ["O", 0.9686, 0.1113, 0.9115], ["O", 0.3421, 0.3875, 0.5803], ["Y", 0.1736, 0.4437, 0.1552], ["Si", 0.7211, 0.4601, 0.1051], ["Y", 0.3017, 0.1382, 0.2758], ["Si", 0.989, 0.667, 0.6434], ["O", 0.8622, 0.0122, 0.7425], ["Si", 0.6463, 0.5943, 0.4308], ["O", 0.2114, 0.994, 0.8984], ["O", 0.6989, 0.0826, 0.0026], ["O", 0.3885, 0.6727, 0.5797], ["O", 0.9652, 0.7389, 0.1414], ["O", 0.0107, 0.5924, 0.3604], ["Y", 0.7583, 0.1981, 0.1362], ["Si", 0.1499, 0.6242, 0.3503], ["O", 0.8755, 0.4171, 0.4422], ["O", 0.1128, 0.7982, 0.8243], ["Y", 0.2229, 0.5407, 0.619], ["O", 0.7144, 0.1542, 0.3131], ["O", 0.0459, 0.5442, 0.058]]}, "run_times": ["r²SCAN and HSE06 on the channel's crystal in our DFT code (4 atoms): 11 s on 16 vCPUs (Intel Xeon).", "melt, quench and vibrations of the glass with PET-MAD, 6 runs (110 atoms): 1,613 to 2,934 s each on 4 vCPUs (AMD EPYC).", "r²SCAN relaxation of the glass in our DFT code, 6 runs (110 atoms): 93 to 789 s each on 16 vCPUs (AMD EPYC, Intel Xeon).", "levels of the glass in our DFT code, once with HSE06 and twice with dielectric-dependent PBE0, 6 runs (110 atoms): 239 to 396 s each on 16 vCPUs (AMD EPYC, Intel Xeon).", "melt and quench of the insulator on the channel with PET-MAD, 10 runs (287 atoms): 650 to 1,681 s each on 16 vCPUs (AMD EPYC, Intel Xeon).", "r²SCAN relaxation of the stack in our DFT code, 10 runs (377 atoms): 355 to 463 s each on 16 vCPUs (AMD EPYC)."]}